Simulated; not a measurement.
{"formula": "V7S8", "space_group": "C2", "property": "Bader charges", "method": {"name": "r²SCAN, with Bader's analysis of the density", "program": "our DFT code", "known_error": "In our tests on over 100 crystals, our DFT code's and VASP's mean charges of an element differed by 0.01 e in the median, and by about 0.3 e at most, in perchlorates, where our DFT code's match a calculation with all the electrons."}, "notes": ["Sites are numbered by element in the order of the structure's list, and are given only where an element's atoms differ by 0.05 e or more.", "A Bader charge is not an oxidation state: in a salt it's usually smaller, and in an alloy it also counts how the atoms share the space.", "Our own script averages the atoms' charges, and gives any maximum of the density on a bond between two like atoms of a non-metal or metalloid to those atoms.", "Electrons between the atoms, as in an electride, count as an atom's unless the density has a maximum there.", "The remaining notes are on the crystal's structure and ground state.", "A non-collinear magnetic order, of which none was calculated, may be lower.", "Without a U, r²SCAN can turn an insulating sulfide or selenide with moments into a metal, as r²SCAN did GaV₄S₈ in our tests, though most such metals had no gap in HSE06 either.", "r²SCAN can give a metal moments that are too large, or that the real one lacks, and can choose the wrong order.", "r²SCAN's large moments on V made several metals' volumes over 5% too large in our tests."], "caution": "The crystal's structure or ground state is in some doubt; see the notes after the results.", "structure": {"cell": {"a": 12.116, "b": 6.899, "c": 5.788, "beta": 90.14}, "sites": [["V", "2a", 0, 0, 0], ["V", "2a", 0, 0.4892, 0], ["V", "2b", 0, 0.9896, 0.5], ["V", "4c", 0.2464, 0.7619, 0.5017], ["V", "4c", 0.2498, 0.2622, 0.9974], ["S", "4c", 0.0829, 0.7454, 0.7588], ["S", "4c", 0.0841, 0.2491, 0.7467], ["S", "4c", 0.1648, 0.0123, 0.2518], ["S", "4c", 0.1646, 0.5093, 0.2461]], "relaxed_in": "r²SCAN", "starting_structure": "a calculated one from the Alexandria database"}, "values": {"mean_charges_e": {"V": 1.37, "S": -1.2}, "charges_of_unlike_sites_e": {"V1": 1.36, "V2": 1.49, "V3": 1.36, "V4": 1.34, "V5": 1.35, "S1": -1.18, "S2": -1.17, "S3": -1.27, "S4": -1.18}, "mean_basin_volumes_Å3": {"V": 10.1, "S": 21.4}}, "ground_state": {"method": "r²SCAN", "program": "our DFT code", "energy_above_hull_meV_per_atom": 23, "magnetic_order": "antiferromagnetic", "kind_of_order_is_decided_in_this_method": false}, "notes_on_the_results": {"notes": ["The remaining notes are on the crystal's structure and ground state.", "The crystal's relaxation began in space group P-3m1 with 15 atoms in the primitive cell, and didn't keep that symmetry.", "Another structure of this formula, one from the Materials Project in space group C2/m, lies 9 meV per atom below the crystal.", "The magnetic order is undecided, since the lowest states are too close to rank with confidence.", "The ground state's Fermi level lies about 0.3 eV below a gap of about 0.8 eV, with 4 holes between them for every 30 atoms."]}, "run_times": {"this_property": ["Our DFT code, r²SCAN single point with Bader charges (30 atoms, 216 k-points, spin-polarised): 5.7 min on 16 vCPUs (Intel Xeon)."]}}